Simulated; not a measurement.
{"formula": "Ba3Al2Sn4", "space_group": "C2/m", "property": "Bader charges", "method": {"name": "r²SCAN, with Bader's analysis of the density", "program": "our DFT code", "known_error": "In our tests on over 100 crystals, our DFT code's and VASP's mean charges of an element differed by 0.01 e in the median, and by about 0.3 e at most, in perchlorates, where our DFT code's match a calculation with all the electrons."}, "notes": ["Sites are numbered by element in the order of the structure's list, and are given only where an element's atoms differ by 0.05 e or more.", "A Bader charge is not an oxidation state: in a salt it's usually smaller, and in an alloy it also counts how the atoms share the space.", "Our own script averages the atoms' charges, and gives any maximum of the density on a bond between two like atoms of a non-metal or metalloid to those atoms.", "Electrons between the atoms, as in an electride, count as an atom's unless the density has a maximum there.", "The values leave out spin–orbit coupling."], "caution": "The crystal's structure or ground state is in some doubt; see the notes after the results.", "values": {"mean_charges_e": {"Ba": 1.22, "Al": 0.88, "Sn": -1.35}, "charges_of_unlike_sites_e": {"Ba1": 1.25, "Ba2": 1.2, "Sn1": -1.66, "Sn2": -1.04}, "mean_basin_volumes_Å3": {"Ba": 29.9, "Al": 16.9, "Sn": 42.3}}, "structure": {"cell": {"a": 13.704, "b": 4.664, "c": 9.714, "beta": 109.55}, "sites": [["Ba", "2a", 0, 0, 0], ["Ba", "4i", 0.3913, 0, 0.3208], ["Al", "4i", 0.2929, 0, 0.6541], ["Sn", "4i", 0.1143, 0, 0.3932], ["Sn", "4i", 0.2917, 0, 0.9439]], "relaxed_in": "r²SCAN", "starting_structure": "a calculated one from the Open Quantum Materials Database"}, "ground_state": {"method": "r²SCAN", "program": "our DFT code", "energy_above_hull_meV_per_atom": 0, "magnetic_order": "none"}, "notes_on_the_results": {"notes": ["The remaining notes are on the crystal's structure and ground state.", "The ground state's bands, in r²SCAN, touch or overlap only slightly, and that functional can close a real gap."]}, "run_times": {"this_property": ["Our DFT code, r²SCAN single point with Bader charges (9 atoms, 375 k-points): 14 s on 16 vCPUs (AMD EPYC)."]}}